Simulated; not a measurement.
{"step": "MoO2(HBr)(NH)Br* → MoO2(NH)Br* + HBr*", "face": "β-Mo₂N(001)", "about": "Part of a network of reactions for the thermal atomic layer deposition of Mo2N on itself. The slab was cut from the crystal at rev-vdW-DF2's lattice (a = 4.244, c = 7.987 Å), and is 10.3 Å thick, with its lowest 67% of atoms held and Mo and N outermost. In rev-vdW-DF2 it had the lowest surface energy of 12 endings with the film's own formula, of 8 low-index faces that aren't polar, each in its smallest cell. In rev-vdW-DF2's tests of this slab with Cl, CO and an adatom, a finer k-mesh than the energies' moved an energy of adsorption by up to 0.03 eV (1.3%), a wider cell (where the site was the same) by 0.01 eV (0.4%), and more held layers by 0.01 eV (0.6%), where the percentages are of those energies' mean size. In rev-vdW-DF2 3.5% of the bulk crystal's phonon modes are imaginary, down to 125i cm⁻¹, so it may distort, though this slab didn't. By that functional's static energies this ending would take up more N wherever the film is stable, so a lone fragment here binds to a face that would probably be partly covered. Vibrations are taken on a rigid slab, so by the reduced mass the stretch of a bond to one of its N, other than H's, can be a quarter or more too low. The film is taken to be this form of the crystal, though it may grow in another, or be amorphous.", "method": "Plane-wave PAW DFT in our DFT code. rev-vdW-DF2 made the structures and vibrations, from starts that learned potentials proposed, and r²SCAN+rVV10, optB88-vdW and RPBE are single points on those structures. optB88-vdW is close kin to rev-vdW-DF2, so their agreement shows little, and RPBE has no dispersion, so it binds large fragments too weakly. A star marks what is adsorbed. Each fragment is alone in its cell on a clean face, where a film that grows is crowded and rough. Energies are electronic, with no zero-point energy unless they say so. The slab is Mo72N36, with its lowest 72 atoms held, in a cell of 1.08 nm² by 27.5 Å, with a dipole correction. Its k-mesh is 2×2 shifted for structures and 3×3 shifted for energies, which are extrapolated from a Gaussian smearing of 0.2 eV. Each energy had a search for lower electronic states. rev-vdW-DF2's also tested for a magnet, and the other methods have spin only where it found one. Reactants and products are each at their lowest found, and apart, from runs that aren't among those timed here.", "search": "The learned potential PET-MAD began 36 scans and 80 guesses with the bonds half made, and refined the lowest.", "known_errors": ["Against 9 binding energies of H, O and small molecules on Ru, Rh and Ir, derived from measurements, the mean absolute error was 0.33 eV (29% of the mean size) in rev-vdW-DF2, 0.49 (43%) in r²SCAN+rVV10, 0.33 (29%) in optB88-vdW and 0.29 (25%) in RPBE. In rev-vdW-DF2, all of them were too strong. RPBE's error is mostly that of NH₃ and two alkanes, which it binds too weakly or not at all. In rev-vdW-DF2, 7 differences between them of over 0.2 eV (0.61 on average) were 25% off, and 100% had the right sign. So rev-vdW-DF2 missed our pass mark (0.2 eV and 25%, with differences under 50% off and 85% right in sign). Trends between faces are barely tested. No measured case had a halogen, a precursor or a large ligand, or was on Mo or a compound.", "In all 26 whole reactions that were checked against tabulated enthalpies (of metal halides, carbonyls and RuO₄), all four methods put the way from the gaseous precursor to the film too far uphill, by a mean 1.6 to 1.9 eV a molecule (47% to 57% of the mean size). Their spread doesn't show this error, and how it's shared among the steps is unknown.", "A random 162 steps were searched again on PET-MAD alone, about three times as hard and from another seed. In rev-vdW-DF2 its top was over 0.1 eV lower (about 14% of a typical barrier) in 24, and that much higher in 11. Only 10 of the lower ones were converged saddles that lead to the products, and those were at most 0.5 eV lower.", "As a test of the program alone, VASP made r²SCAN+rVV10 single points on the same structures for 1099 steps of smaller fragments without spin. Its barriers differed from our DFT code's by a mean 0.004 eV (0.6% of their mean size), and by at most 0.03."], "outcome": "Its barrier is unknown, which doesn't show that the step is slow. The search with the potential found no path from these reactants to these products.", "reaction_energy_eV": {"rev-vdW-DF2": -0.18, "r²SCAN+rVV10": -0.15, "optB88-vdW": -0.18, "RPBE": -0.03, "range": "0.15 eV, 111% of their mean size (0.03 eV without RPBE)", "signs": "too near zero to tell"}, "doubts": ["Some of these results are doubtful; see the notes after them."], "notes_on_the_results": {"doubts": ["MoO2(NH)Br* had the program's warning on its electronic state: density in vacuum."]}, "run_times": ["a search for a fragment's poses with the learned potential PET-MAD (116 atoms): 2,524 s on 16 vCPUs (Intel Xeon).", "a search for a step's saddles with the learned potential PET-MAD (116 atoms): 3,009 s on 16 vCPUs (AMD EPYC)."]}